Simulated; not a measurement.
{"formula": "CsK3Au4", "space_group": "R-3m", "property": "effective masses", "method": {"name": "r²SCAN without spin–orbit coupling or phonons, as the bare bands' conductivity masses, averaged over each edge's carriers at 300 K", "program": "The DFT code and BoltzTraP2 26.3.1"}, "notes": ["A carrier's mass is the harmonic mean over directions.", "The distance to the next band is the least at one k-point, among the states within 0.1 eV of the edge.", "Coordinates of k are in the reciprocal axes of the conventional cell.", "The remaining notes are on the crystal's structure and ground state.", "In an intermetallic compound, boride, carbide or silicide of a transition metal, the gap in r²SCAN can be too wide as well as too narrow."], "caution": "Some of these results are doubtful; see the notes after them.", "values": {"electron_mass_mₑ": 0.27, "electron_density_of_states_mass_mₑ": 0.7, "effective_density_of_conduction_states_at_300_K_per_cm3": 1.5e+19, "conduction_bottom_at": "zone-boundary point k = (0, 0.5, 1)", "distance_to_the_next_conduction_band_eV": 1.87, "hole_mass_mₑ": 0.18, "hole_masses_by_direction_mₑ": {"in the ab plane": 0.18, "along c": 0.17}, "hole_density_of_states_mass_mₑ": 0.17, "effective_density_of_valence_states_at_300_K_per_cm3": 1.8e+18, "valence_top_at": "Γ", "distance_to_the_next_valence_band_eV": 2.13}, "structure": {"cell": {"a": 5.662, "c": 28.257}, "sites": [["Cs", "3a", 0, 0, 0], ["K", "3b", 0, 0, 0.5], ["K", "6c", 0, 0, 0.2478], ["Au", "6c", 0, 0, 0.1286], ["Au", "6c", 0, 0, 0.3819]], "relaxed_in": "r²SCAN", "starting_structure": "a calculated one from the Alexandria database"}, "ground_state": {"method": "r²SCAN", "program": "dft", "energy_above_hull_meV_per_atom": 44, "magnetic_order": "none"}, "notes_on_the_results": {"notes": ["HSE06 leaves no gap, so the real crystal may be a semimetal without these band edges."], "on_the_method": {"known_error": "These bands' gap is far from HSE06's, which our tests don't cover, and a light band's mass can then be off by a factor of two or more."}}, "run_times": {"this_property": ["r²SCAN single point with band energies (8 atoms, 108 k-points, bands at 32 k-points): 16 s on 4 vCPUs (Intel Xeon).", "r²SCAN single point with band energies, 5 runs (8 atoms, 108 k-points): from 9 s (bands at 134 k-points) to 19 s (bands at 320 k-points) on 16 vCPUs (Intel Xeon), summing to 68 s.", "BoltzTraP2, band interpolation and Boltzmann transport (8 atoms, 2 bands, 636 irreducible k-points): 18 s on 4 vCPUs (AMD EPYC).", "Together these used 20 vCPU-minutes."]}}